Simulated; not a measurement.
{"formula": "SrLa2Zn3", "space_group": "P4/mmm", "property": "magnetic ground state among collinear orders", "method": {"name": "r²SCAN", "program": "dft", "known_error": "On metals with no moment on V to Ni or in an f shell in our tests, it told rightly whether a magnet has a net moment or is an antiferromagnet in 4 of 7, gave moments to 7 of 18 that have no magnetic order, and made weak magnets' moments several times too large. Its competing phases and elements may have used any of our builds. Put on one zero, their energies agreed within 0.13 meV per atom in nine of ten, but about one magnetic run in fifty ended in another state."}, "values": {"magnetic_order": "none", "kind_of_order_is_decided_in_this_method": true, "net_moment_μB_per_formula_unit": 0.0}, "structure": {"cell": {"a": 3.8, "c": 11.368}, "sites": [["Sr", "1a", 0, 0, 0], ["La", "2g", 0, 0, 0.3393], ["Zn", "1d", 0.5, 0.5, 0.5], ["Zn", "2h", 0.5, 0.5, 0.1832]], "relaxed_in": "r²SCAN", "starting_structure": "a calculated one from the Alexandria database"}, "ground_state": {"method": "r²SCAN", "program": "dft", "energy_above_hull_meV_per_atom": 27}, "notes_on_the_results": {"notes": ["No lower state came from starting with parallel or opposed spins."]}}